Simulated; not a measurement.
{"formula": "BiTeI", "space_group": "P3m1", "property": "relaxed structure and ground state", "method": {"name": "RPBE", "program": "dft", "in_general": "The crystal is relaxed with density functional theory in a plane-wave PAW code, using RPBE, a GGA functional, with spin. DFT starts from a learned potential's guess (PET-MAD or PET-OMat) where that lies near the starting structure, and from the starting structure too where the guess goes far. A few collinear magnetic orders are tried wherever a moment survives, and the relaxation keeps the starting symmetry unless such an order lowers it. All this is at 0 K, for perfectly ordered crystals, without zero-point energy, spin–orbit coupling, a Hubbard U or long-range dispersion forces.", "caveats": ["Spin–orbit coupling, which is left out, may narrow or close this gap. In our tests on 266 insulators with bismuth, pooled over methods from PBE and r²SCAN to hybrids and G₀W₀, it took 0.45 eV off the gap in the median, and up to 1.7.", "It is sometimes given in P3, a subgroup of this structure's P3m1."]}, "caution": "Some of these results are doubtful; see the notes after them.", "values": {"volume_Å3_per_atom": 52.53, "density_g_per_cm3": 4.88, "formation_energy_eV_per_atom": -0.396, "band_gap_eV": 1.47, "least_direct_gap_eV": 1.75, "magnetic_order": "none"}, "structure": {"cell": {"a": 4.495, "c": 9.005}, "sites": [["Bi", "1a", 0, 0, 0], ["Te", "1b", "1/3", "2/3", 0.1879], ["I", "1c", "2/3", "1/3", 0.7685]], "relaxed_in": "RPBE", "starting_structure": "a calculated one from the Materials Project", "before_relaxation": {"space_group": "P3m1", "cell": {"a": 4.396, "c": 7.223}, "sites": [["Bi", "1a", 0, 0, 0], ["Te", "1b", "1/3", "2/3", 0.2345], ["I", "1c", "2/3", "1/3", 0.7102]]}}, "notes_on_the_results": {"notes": ["Relaxed BiTeI: space group P3m1, 3 atoms in the primitive cell, 52.53 Å³ per atom, 4.88 g/cm³", "Neighbours: Bi has 3 Te at 3.10 Å and 3 I at 3.33 Å [BiTe₃I₃ octahedron, angles 85 to 93°]. Te has 3 Bi at 3.10 Å. I has 3 Bi at 3.33 Å.", "The strongest bonds, judged by their lengths, form layers, and the shortest contact between those is Te–I at 5.84 Å.", "DFT ends in this structure from a learned potential's guess, which lay near the starting structure.", "Formation energy: −0.396 eV per atom, from rhombohedral Bi (space group R-3m), trigonal Te (space group P3_121) and solid I₂ (space group Cmce).", "Magnetism: no moments survive from a start with parallel spins.", "Band gap (RPBE): 1.47 eV, indirect, from a point near k = (0.09, 0.09, 0.47) to A. At their nearest, the two edges' k-points lie 0.25 Å⁻¹ apart. The least direct gap is 1.75 eV, at a point near k = (0.04, 0, 0.5). Spin–orbit coupling, which is left out, may narrow or close this gap. In our tests on 266 insulators with bismuth, pooled over methods from PBE and r²SCAN to hybrids and G₀W₀, it took 0.45 eV off the gap in the median, and up to 1.7. Here k is in the reciprocal axes of the conventional cell."], "on_the_method": {"caveats": ["Its layers, chains or molecules are all but unbound in this functional, so its volume probably depends on where the relaxation stopped."]}}, "run_times": {"this_calculation": ["RPBE single point (3 atoms, 108 k-points, spin-polarised): 10 s on 4 vCPUs (Intel Xeon).", "RPBE relaxation, 3 runs (3 atoms): from 33 s (75 k-points, 5 steps) to 82 s (108 k-points, 17 steps) on 4 vCPUs (Intel Xeon), summing to 2.9 min.", "RPBE single point with band energies, 3 runs (3 atoms, 75 k-points): from 5 s (bands at 63 k-points) to 16 s (bands at 77 k-points) on 4 vCPUs (Intel Xeon), summing to 34 s.", "Together these used 14 vCPU-minutes."]}}